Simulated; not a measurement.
{"property": "capture of carriers at a defect's level", "host": "crystalline InGaZnO₄, with Ga and Zn ordered in rows", "formula": "InGaZnO4", "space_group": "P2/m", "defect": "a vacancy of O next to a vacancy of O", "symbol": "v_O–v_O", "level": "(+1/0)", "lies_on": "site 1 of O's 4 kinds (2 Ga and 2 Zn at a mean 1.99 Å in the crystal) and site 1 of O's 4 kinds (2 Ga and 2 Zn at a mean 1.99 Å in the crystal)", "method": "Every value is calculated by DFT, and not measured, in our plane-wave PAW DFT code. Each is under its method's name: the screened hybrid HSE06; DD-r²SCAN, which is r²SCAN with a share of 1/ε∞ = 0.247 of unscreened exact exchange; the middle-range hybrid HISS; or plain r²SCAN, whose gap is too narrow. The cell has 168 sites, on r²SCAN's lattice, with one mean-value k-point and smooth cutoffs centred on 510 eV (HSE06 and HISS) and 540 eV (DD-r²SCAN and r²SCAN). Each charge's start came from a search of many sites, shapes and spins in r²SCAN and HSE06, on an earlier build. HSE06 relaxed those starts. To find two states that a downhill path joins, one charge's structure is then given the other charge and relaxed. Each method relaxed both states at those spins, and followed each along the line through the minima, with closed shells kept unpolarised. Lower electronic states were searched for at both minima's structures, and not at the other points. The points take a looser SCF tolerance than the default, which moved a test's energy by under 0.2 meV. Where the carrier leaves its orbital on the defect, the difference of the two curves is extended as a straight line. Levels have Kumagai and Oba's correction (Phys. Rev. B 89, 195205), and count from that method's own band edges. The ions beyond the cell are added, as a second vibration that a point charge displaces, to the relaxation energies, Huang–Rhys factors, light, barriers and cross-sections. Cross-sections follow Alkauskas, Yan and Van de Walle (Phys. Rev. B 90, 075202), on each method's anharmonic curves. All take HSE06's electron–phonon coupling with the bands within 26 meV of the edge, uncorrected for the cell's charge, and a point charge's Sommerfeld factor at HSE06's harmonic mean mass. That analysis is by our own code. There is no spin–orbit coupling, dispersion term, vibrational entropy or narrowing of the gap by vibrations.", "lab_check": {"result": "This kind missed most of the marks that were set before it was compared with measurements. Only its levels passed. The figures are HSE06's, mostly for Si, Ge and GaN, and no gate oxide or silicon nitride was checked.", "levels": "Passed in HSE06 and DD-r²SCAN, and missed in the other two. 55 of 57 were found, and missed by 0.13 eV on average (10% of the gap), and by up to 0.67. DD-r²SCAN's missed by 0.13, HISS's by 0.18 and r²SCAN's by 0.28. Differences within a host missed by 0.14 eV, which is 90% of their mean size, though those over 0.2 eV had the right sign in 93% of pairs. The only three in oxides (Ga₂O₃ and ZnO) were all about 0.4 eV too shallow (34 to 71% of their depth). HSE06's gaps of GaN and AlN are 8% too narrow, and the other hybrids' 5 to 16% too wide. Oxides' gaps may be further off.", "relaxation_energies": "Missed. 20 were too large by 0.17 eV on average (53% of the measured mean), as an offset and not a factor, and the other hybrids' were larger still. In GaN about 0.07 eV of that comes from how the measured ones are defined. Changes within a host were good to 28%, and those over 0.1 eV had the right sign in 96% of pairs. Ten phonon energies were 37% too low, largely as they leave out the ions beyond the cell.", "light": "Missed. All 16 energies were too low, by 0.45 eV on average (17%; DD-r²SCAN's missed by 12% and HISS's by 11%) and by up to 1.3 in ZnO, though changes over 0.2 eV within a host all had the right sign. Ten widths in GaN were within 11% on average, but their order was unreliable.", "cross_sections": "Missed badly. 30 of 44 got a value. The 16 that release under three times their relaxation energy were off by a median factor of 10, and by up to 10⁵. The other 14 were off by a median factor of about 6,000, and by up to 10¹⁰ or more, nearly all too low, as were all 7 at attractive centres.", "barriers": "Missed. The cross-sections' own had a value for only 11, which missed by 0.02 eV on average, or as much as their size. Of the 16 classical barriers on the curves, 8 were under 0.1 eV, and the rest were 0.12 to 2.3 eV. So a high barrier or a small cross-section here doesn't show that the real capture is slow."}, "known_error": "A random sample, of 69 levels of 25 defects, was repeated in HSE06 in a cell about twice as large, at one k-point. In gaps over 2 eV the levels moved by 0.3% of the gap on average, the relaxation energies by 1.5% of their mean and the barriers by 5% of theirs. In narrower gaps those were 1.3%, 7% and 27%, the last mostly in a few cases. Cross-sections typically moved under twofold, but at worst by over 10⁵ (in Ge). By the later, fuller set of those repeats, about one in nine distances between the minima, and one in seven Huang–Rhys factors, moved by 10% or more. Searching 26 crossings in all coordinates changed their barriers by about 20% of their mean, and lowered 5 by over 0.1 eV. In a small cell, VASP's HSE06 repeated 172 sums of the two relaxation energies to 0.3% of their mean in the wider gaps, and to 0.5% in the narrower. In one more it ended in another electronic state, and was 55% higher. A barrier that rests on an extended curve is rough. Searching 61 defects again, with three times the random moves, found a lower state at 7 of their 183 stable charges (4%).", "definitions": "Q is the mass-weighted distance along the straight line from the higher charge's minimum (x = 0) to the lower's (x = 1). A charge's relaxation energy is its energy at the other's structure above its own minimum. Its phonon energy is from the cell's curvature along Q about that minimum, and its Huang–Rhys factor counts the phonons in its relaxation. A barrier on the curves is the least classical energy at which the two states meet, with the carrier at its band's edge. Tunnelling or a crossing off the line can make a real activation energy far lower, and a repulsive centre's field adds to it. Marcus's is (released − λ)²/4λ, for the mean relaxation energy λ, where the two are within twofold. A capture is inverted if it releases more than the final charge's relaxation energy. Light's energies are vertical ones, between the level and that band's edge. They're given where they lie in the gap and both charges keep the carrier on the defect, and don't show that it glows. A width is at half height, for a Gaussian. It takes one vibration along the line for all those in the cell, and so is narrower than they would give wherever soft and stiff ones both take part. A cross-section is for direct capture by many phonons alone, into one final structure, and is the coefficient over √(3kT/m), with the density-of-states mass. It leaves out capture through excited or hydrogen-like states, other vibrations, Auger capture and light, so a real one can be far larger. The carrier is taken to be in its band, though many oxides trap holes by themselves. A host's atom between the sites, with an empty site beside it, has sometimes just swung aside by about 1 Å, with its bonds whole. A small v is a vacancy.", "notes_with_values_in_HSE06_unless_they_name_another_method": ["Some of these results are doubtful; see the notes after them."], "band_gap_eV": {"HSE06": 3.02, "DD-r²SCAN": 4.08, "HISS": 4.04, "r²SCAN": 1.79}, "level_above_valence_band_eV": {"HSE06": 2.24, "DD-r²SCAN": 2.97, "HISS": 3.0, "r²SCAN": 1.28}, "distance_between_the_minima_u½Å": {"HSE06": 5.96, "DD-r²SCAN": 6.35, "HISS": 6.65, "r²SCAN": 6.09}, "longest_move_of_an_atom_Å": {"HSE06": 0.26, "DD-r²SCAN": 0.28, "HISS": 0.29, "r²SCAN": 0.27}, "part_of_each_relaxation_energy_from_ions_beyond_the_cell_eV": 0.26, "states": [{"charge": 1, "net_spin_μB": 1, "structure_in_HSE06": "A 4-fold site of O is empty. A 4-fold site of O is empty. The two empty sites are 2.61 Å apart.", "relaxation_energy_eV": {"HSE06": 1.05, "DD-r²SCAN": 1.15, "HISS": 1.22, "r²SCAN": 0.94}, "phonon_energy_meV": {"HSE06": 13, "DD-r²SCAN": 13, "HISS": 13, "r²SCAN": 12}, "Huang_Rhys_factor": {"HSE06": 63.0, "DD-r²SCAN": 70.0, "HISS": 76.0, "r²SCAN": 60.0}}, {"charge": 0, "net_spin_μB": 0, "structure_in_HSE06": "A 4-fold site of O is empty. A 4-fold site of O is empty. The two empty sites are 2.61 Å apart.", "relaxation_energy_eV": {"HSE06": 1.05, "DD-r²SCAN": 1.11, "HISS": 1.17, "r²SCAN": 0.97}, "phonon_energy_meV": {"HSE06": 15, "DD-r²SCAN": 15, "HISS": 14, "r²SCAN": 14}, "Huang_Rhys_factor": {"HSE06": 56.0, "DD-r²SCAN": 62.0, "HISS": 67.0, "r²SCAN": 53.0}}], "electron_capture": {"reaction": "v_O–v_O(+1) + e⁻ → v_O–v_O(0)", "centre": "attractive", "energy_released_eV": {"HSE06": 0.78, "DD-r²SCAN": 1.11, "HISS": 1.05, "r²SCAN": 0.51}, "barrier_on_the_curves_eV": {"HSE06": 0.02, "DD-r²SCAN": 0.0, "HISS": 0.0, "r²SCAN": 0.06}, "Marcus's_barrier_eV": {"HSE06": 0.02, "DD-r²SCAN": 0.0, "HISS": 0.0, "r²SCAN": 0.05}, "absorbed_light_that_frees_the_carrier_eV": {"HSE06": 1.83, "DD-r²SCAN": 2.26, "HISS": 2.27, "r²SCAN": 1.46}, "doubts_on_the_cross_section": "An attractive centre often captures much faster through its hydrogen-like states.", "direct_multiphonon_cross_section_at_300_K_cm²": {"HSE06": 5.8e-17, "DD-r²SCAN": 1.6e-16, "HISS": 1.4e-16, "r²SCAN": 1.1e-17}, "its_range_among_the_hybrids_in_decades": 0.4, "in_HSE06": {"coupling_eV_per_u½Å": 0.0006, "coupling_taken_at": "v_O–v_O(0)", "Sommerfeld_factor_at_300_K": 6.9, "coefficient_at_300_K_cm³_per_s": 1.4e-09, "cross_section_cm²": {"150 K": 1.1e-16, "450 K": 3.8e-17}, "its_activation_energy_near_300_K_eV": -0.03}}, "hole_capture": {"reaction": "v_O–v_O(0) + h⁺ → v_O–v_O(+1)", "centre": "neutral", "energy_released_eV": {"HSE06": 2.24, "DD-r²SCAN": 2.97, "HISS": 3.0, "r²SCAN": 1.28}, "barrier_on_the_curves_eV": {"r²SCAN": 0.04}, "Marcus's_barrier_eV": {"HSE06": 0.34, "DD-r²SCAN": 0.75, "HISS": 0.68, "r²SCAN": 0.03}, "emitted_light_eV": {"HSE06": 1.19, "DD-r²SCAN": 1.82, "HISS": 1.77, "r²SCAN": 0.33}, "its_width_at_0_K_eV": {"HSE06": 0.4, "DD-r²SCAN": 0.41, "HISS": 0.41}, "doubts_on_the_cross_section": "The coupling along the line is very weak, as it is where symmetry forbids it, so other vibrations, or a band just past the edge, may carry the capture. With the coupling at v_O–v_O(0) instead, HSE06 gives 1e-22 cm².", "direct_multiphonon_cross_section_at_300_K_cm²": {"HSE06": "under 1e-24", "DD-r²SCAN": "under 1e-24", "HISS": "under 1e-24", "r²SCAN": 9.1e-21}, "in_HSE06": {"coupling_eV_per_u½Å": 0.0, "coupling_taken_at": "v_O–v_O(+1)", "Sommerfeld_factor_at_300_K": 1.0}}, "agreement_between_methods": {"the_level_lies": {"in the gap's upper half": "HSE06, DD-r²SCAN, HISS and r²SCAN"}, "the_lower_barrier_on_the_curves_is": {"the electron's": "HSE06, DD-r²SCAN and HISS", "neither, within 0.05 eV or both too high": "r²SCAN"}, "the_electron's_capture_is": {"not inverted": "HSE06, DD-r²SCAN, HISS and r²SCAN"}, "the_hole's_capture_is": {"inverted": "HSE06, DD-r²SCAN, HISS and r²SCAN"}, "range_of_λ_among_the_hybrids_as_percent_of_its_mean": 13}, "atoms_in_HSE06": {"orbital_that_takes_the_carrier": "By Löwdin's projections at x = 0.5 and one k-point, which can make like atoms differ, it has 22% on Ga2 (mostly p) and 22% on Ga1 (mostly p), and 3% on the half of the atoms that is furthest from the defect.", "bonds_and_near_distances_that_change_most_Å_from_+1_to_0": ["Zn4–Zn2 3.370 → 2.968", "Zn3–Zn1 3.368 → 2.968", "Zn4–Ga2 3.181 → 2.837", "Zn3–O4 2.167 → 2.281", "Zn4–O3 2.166 → 2.280", "Zn2–O1 2.160 → 2.263", "Zn1–O2 2.160 → 2.263", "Zn5–O5 2.364 → 2.282", "O6–Zn6 2.363 → 2.282"], "shortest_distances_between_a_vacancy's_neighbours_Å": ["Zn–Ga 3.18 → 2.84 (3.31 in the perfect crystal)", "Zn–Ga 3.18 → 2.84 (3.31 in the perfect crystal)", "Ga–Zn 3.18 → 2.87 (3.31 in the perfect crystal)", "Ga–Zn 3.18 → 2.87 (3.31 in the perfect crystal)", "Ga–Ga 2.97 → 3.15 (3.08 in the perfect crystal)", "Zn–Zn 3.37 → 2.97 (3.30 in the perfect crystal)"], "columns": "atom | place at x = 0, in Å from the defect's middle | move to x = 1, in Å | moments at x = 0 and 1, in μB | Bader charges likewise", "nearest_atoms": ["Ga1 | 0.65 0.38 -1.28 | -0.10 -0.07 -0.16 | 0.17 0.00 | 1.18 1.12", "Ga2 | -0.66 -0.38 1.28 | 0.11 0.07 0.16 | 0.17 0.00 | 1.18 1.12", "Zn1 | -2.52 0.49 -1.28 | 0.20 -0.10 -0.01 | 0.07 0.00 | 1.24 1.14", "Zn2 | 2.52 -0.49 1.28 | -0.21 0.10 0.01 | 0.07 0.00 | 1.24 1.14", "Zn3 | -0.84 -2.43 -1.27 | 0.02 0.26 -0.03 | 0.08 0.00 | 1.24 1.12", "Zn4 | 0.84 2.43 1.27 | -0.02 -0.26 0.03 | 0.08 0.00 | 1.24 1.12", "O1 | 2.35 -0.47 -0.87 | -0.07 0.01 -0.10 | 0.02 0.00 | -1.33 -1.33", "O2 | -2.35 0.47 0.88 | 0.07 -0.01 0.10 | 0.02 0.00 | -1.33 -1.33", "O3 | 0.77 2.27 -0.89 | -0.04 -0.08 -0.09 | 0.02 0.00 | -1.33 -1.33", "O4 | -0.77 -2.27 0.89 | 0.04 0.08 0.09 | 0.02 0.00 | -1.33 -1.33", "Zn5 | -2.44 0.49 9.90 | -0.01 -0.02 -0.05 | 0.00 0.00 | 1.36 1.36", "Zn6 | -0.80 1.44 7.28 | 0.01 0.02 0.05 | 0.00 0.00 | 1.36 1.36", "O5 | -2.52 0.45 7.54 | -0.01 -0.01 0.03 | 0.00 0.00 | -1.34 -1.34", "O6 | -0.72 1.49 9.64 | 0.01 0.01 -0.03 | 0.00 0.00 | -1.34 -1.34"]}, "curves_in_HSE06": {"columns": "x | Q in u½Å | the cell's energy in eV above its own minimum, of v_O–v_O(+1) | of v_O–v_O(0). Brackets mark a point that the curve leaves out, as one charge's electrons are changing their state there or before it, and a dash one that wasn't obtained.", "points": ["-2.69 | -16.04 | 3.395 | –", "-1.53 | -9.13 | 1.114 | –", "-0.92 | -5.47 | 0.565 | (1.949)", "-0.43 | -2.56 | 0.134 | (1.396)", "0.00 | 0.00 | 0.000 | 0.786", "0.25 | 1.49 | 0.047 | 0.469", "0.50 | 2.98 | 0.191 | 0.219", "0.75 | 4.47 | 0.436 | 0.058", "1.00 | 5.96 | 0.787 | 0.000", "1.40 | 8.32 | 1.575 | 0.163", "1.75 | 10.41 | 2.542 | 0.629", "2.08 | 12.41 | (3.712) | 1.435", "2.41 | 14.35 | – | 2.645"]}, "host_crystal": {"primitive_cell_Å": ["6.6346 0.0248 0.0275", "-1.6479 2.8543 0.0000", "1.6985 0.9806 8.6074"], "supercell_matrix": [[-2, -3, 1], [0, 3, -1], [-1, -3, -1]], "nearest_image_Å": 13.2, "means_over_directions_in_r²SCAN": {"optical_permittivity": 4.05, "static_permittivity": 11.9, "mean_longitudinal_optical_phonon_meV": 70}, "masses_of_one_band_and_valley_in_HSE06": {"electron": {"density_of_states": 0.25, "harmonic_mean": 0.25}, "hole": {"density_of_states": 2.1, "harmonic_mean": 1.7}}}, "notes_on_the_results": {"notes_with_values_in_HSE06_unless_they_name_another_method": ["This v_O–v_O(+1) lies 0.47 eV above the lowest that was found at that charge, which lies on site 4 of O's 4 kinds (3 In and 1 Zn at a mean 2.12 Å in the crystal) and site 4 of O's 4 kinds (3 In and 1 Zn at a mean 2.12 Å in the crystal). The level between the two charges' lowest states, which needs a change of site, is at 2.71 eV from the valence band's edge.", "v_O–v_O(+1) is never the lowest charge (a negative U), by at least 0.22 eV: +2 and 0 are equal at 2.92 eV from the valence band's edge, though their lowest states and its own aren't all on one kind of site."]}, "run_times": ["HSE06 relaxation and search for lower electronic states in our DFT code, 4 runs (166 atoms): 28 to 41 s each on one H200.", "HSE06 in our DFT code: both charges' relaxations, the points of both curves, and the searches for lower electronic states (166 atoms): 208 s on one H100.", "HSE06 relaxation of the perfect supercell, and band edges in the primitive cell, in our DFT code (168 atoms): 20 s on one H200.", "HSE06 electron–phonon couplings with the band edges in our DFT code (166 atoms): 134 s on one H200.", "DD-r²SCAN in our DFT code: both charges' relaxations, the points of both curves, and the searches for lower electronic states (166 atoms): 262 s on one H200.", "DD-r²SCAN relaxation of the perfect supercell, and band edges in the primitive cell, in our DFT code (168 atoms): 27 s on one H200.", "HISS in our DFT code: both charges' relaxations, the points of both curves, and the searches for lower electronic states (166 atoms): 315 s on one H200.", "HISS relaxation of the perfect supercell, and band edges in the primitive cell, in our DFT code (168 atoms): 41 s on one H200.", "r²SCAN in our DFT code: both charges' relaxations, the points of both curves, and the searches for lower electronic states (166 atoms): 854 s on 32 vCPUs (Intel Xeon).", "r²SCAN relaxation of the perfect supercell, and band edges in the primitive cell, in our DFT code (168 atoms): 18 s on 32 vCPUs (AMD EPYC)."]}